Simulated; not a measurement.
{"series": "A free film of a compound in the phase cubic P-43m (the rhombohedral R3m phase before any strain) with (111) faces, 2 layers of cations thick, at its crystal's own lattice, bare", "what_changes": "the compound", "about": "These values are gathered from the members' own records, and the series may have further members that aren't given here. A pair of members is compared in the methods that have both. The methods disagree on it if two put it in opposite orders, each by more than any stated margin, and it's otherwise too close to tell if one is within that margin. Signs are counted likewise. A percentage is null where the mean size is within the margin. Agreement between methods doesn't show that they're right.", "quantities": [{"quantity": "the film's energy over the compound's usual crystal, in meV per cation", "methods_and_checks": ["Single points, in VASP unless another code is named, on r²SCAN+rVV10 structures that the learned potential PET-MAD searched, at 0 K with static nuclei. One-shot HSE06 is HSE06's energy and levels on r²SCAN+rVV10's orbitals, without self-consistency. r²SCAN+rVV10's bare surface energies, as means over Wulff shapes, against 17 measured on oxides, nearly all by calorimetry on powders: 28% off on average (our mark is 25%), and 7 are too large in size; the changes between them are 79% off (mark 50%), and 37 of 49 go the right way. This missed our marks. The measurements disagree too: monoclinic ZrO2 has 3.45 J/m² by its heat of solution (Radha et al., 2009), and 1.93 by that of adsorbing water (Drazin and Castro, 2015). r²SCAN+rVV10's shifts of the outer atoms, against 18 from diffraction on TiO2, Al2O3, MgO and ZnO: 64% off on average (our mark is 40%), and 12 are too large in size; 16 of 18 have the right sign. This missed our marks. A search with twice the effort, from another seed, found a lower form, by over 0.02 J/m², in 0 of 40 bare films that keep their phase. The largest gain was 0.00 J/m², or 0% of their mean surface energy. The records give the forms so found, but a film with no such start may have missed as much."], "members": [{"member": "HfO2", "note": "It has left its phase, as it was cut. Its cut leaves two unlike faces.", "r²SCAN+rVV10": 1131.3, "r²SCAN": 993.6, "PBEsol": 931.5, "LDA": 1070.5, "one-shot HSE06": 927.3, "HSE06": 924.7}, {"member": "ZrO2", "note": "It has left its phase, as it was cut. Its cut leaves two unlike faces.", "r²SCAN+rVV10": 1024.5, "r²SCAN": 895.6, "PBEsol": 863.4, "LDA": 991.2, "one-shot HSE06": 857.7, "HSE06": 854.8}], "agreement": {"margin": 3.0, "all methods": {"on_each_member's_sign": {"agree": 2, "disagree": 0}, "on_each_pair's_order": {"agree": 1, "disagree": 0}}, "r²SCAN against r²SCAN+rVV10": {"on_each_member's_sign": {"agree": 2, "disagree": 0}, "on_each_pair's_order": {"agree": 1, "disagree": 0}, "mean_difference": -133.0, "mean_absolute_difference_as_percent_of_the_mean_size": 12.4, "mean_absolute_difference_in_changes_between_members_as_percent_of_their_mean_size": 8.2}, "PBEsol against r²SCAN+rVV10": {"on_each_member's_sign": {"agree": 2, "disagree": 0}, "on_each_pair's_order": {"agree": 1, "disagree": 0}, "mean_difference": -180.0, "mean_absolute_difference_as_percent_of_the_mean_size": 16.7, "mean_absolute_difference_in_changes_between_members_as_percent_of_their_mean_size": 36.2}, "LDA against r²SCAN+rVV10": {"on_each_member's_sign": {"agree": 2, "disagree": 0}, "on_each_pair's_order": {"agree": 1, "disagree": 0}, "mean_difference": -47.0, "mean_absolute_difference_as_percent_of_the_mean_size": 4.4, "mean_absolute_difference_in_changes_between_members_as_percent_of_their_mean_size": 25.7}, "one-shot HSE06 against r²SCAN+rVV10": {"on_each_member's_sign": {"agree": 2, "disagree": 0}, "on_each_pair's_order": {"agree": 1, "disagree": 0}, "mean_difference": -185.0, "mean_absolute_difference_as_percent_of_the_mean_size": 17.2, "mean_absolute_difference_in_changes_between_members_as_percent_of_their_mean_size": 34.8}, "HSE06 against r²SCAN+rVV10": {"on_each_member's_sign": {"agree": 2, "disagree": 0}, "on_each_pair's_order": {"agree": 1, "disagree": 0}, "mean_difference": -188.0, "mean_absolute_difference_as_percent_of_the_mean_size": 17.5, "mean_absolute_difference_in_changes_between_members_as_percent_of_their_mean_size": 34.6}}}, {"quantity": "the film's gap, in eV", "methods_and_checks": ["Single points, in VASP unless another code is named, on r²SCAN+rVV10 structures that the learned potential PET-MAD searched, at 0 K with static nuclei. One-shot HSE06 is HSE06's energy and levels on r²SCAN+rVV10's orbitals, without self-consistency. The crystals' ionisation energies in HSE06, one-shot or self-consistent, against 9 from photoemission on oxides and GaN: 7% off on average (our mark is 10%), and 3 are too large in size; the changes between them are 71% off (mark 50%), and 24 of 27 go the right way. This missed our marks. A search with twice the effort, from another seed, found a lower form, by over 0.02 J/m², in 0 of 40 bare films that keep their phase. The largest gain was 0.00 J/m², or 0% of their mean surface energy. The records give the forms so found, but a film with no such start may have missed as much. One-shot gaps are wider than self-consistent ones by 10% in TiO2, 32% in CeO2, and within 5% of them in our other compounds that had both."], "members": [{"member": "HfO2", "note": "It has left its phase, as it was cut. Its cut leaves two unlike faces.", "r²SCAN+rVV10": 5.01, "one-shot HSE06": 6.28, "HSE06": 6.16}, {"member": "ZrO2", "note": "It has left its phase, as it was cut. Its cut leaves two unlike faces.", "r²SCAN+rVV10": 4.37, "one-shot HSE06": 5.6, "HSE06": 5.49}], "agreement": {"margin": 0.05, "all methods": {"on_each_member's_sign": {"agree": 2, "disagree": 0}, "on_each_pair's_order": {"agree": 1, "disagree": 0}}, "one-shot HSE06 against r²SCAN+rVV10": {"on_each_member's_sign": {"agree": 2, "disagree": 0}, "on_each_pair's_order": {"agree": 1, "disagree": 0}, "mean_difference": 1.25, "mean_absolute_difference_as_percent_of_the_mean_size": 26.7, "mean_absolute_difference_in_changes_between_members_as_percent_of_their_mean_size": 6.3}, "HSE06 against r²SCAN+rVV10": {"on_each_member's_sign": {"agree": 2, "disagree": 0}, "on_each_pair's_order": {"agree": 1, "disagree": 0}, "mean_difference": 1.14, "mean_absolute_difference_as_percent_of_the_mean_size": 24.2, "mean_absolute_difference_in_changes_between_members_as_percent_of_their_mean_size": 4.7}}}]}